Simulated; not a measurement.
{"formula": "Na5ClF4", "space_group": "C2/m", "property": "effective masses", "method": {"name": "r²SCAN without spin–orbit coupling or phonons, as the bare bands' conductivity masses, averaged over each edge's carriers at 300 K", "program": "The DFT code and BoltzTraP2 26.3.1", "known_error": "In our tests against HSE06 with spin–orbit coupling, r²SCAN's mean masses were 8% off for the electrons of 12 semiconductors and 13% off for the holes of nine, which were mostly too light."}, "notes": ["A carrier's mass is the harmonic mean over directions.", "The distance to the next band is the least at one k-point, among the states within 0.1 eV of the edge.", "Values are capped at 50 mₑ. A heavier mass is only rough, and the interpolation's noise can make it far too light.", "The remaining notes are on the crystal's structure and ground state.", "The gap of a halide in r²SCAN is typically 25 to 35% too narrow, by our tests."], "structure": {"cell": {"a": 11.037, "b": 3.385, "c": 8.649, "beta": 117.2}, "sites": [["Na", "2a", 0, 0, 0], ["Na", "4i", 0.2101, 0, 0.8238], ["Na", "4i", 0.3997, 0, 0.6489], ["Cl", "2c", 0, 0, 0.5], ["F", "4i", 0.1863, 0, 0.2629], ["F", "4i", 0.3984, 0, 0.0912]], "relaxed_in": "r²SCAN", "starting_structure": "a calculated one from the Alexandria database"}, "values": {"electron_mass_mₑ": 0.54, "electron_masses_by_direction_mₑ": {"at 2° from a": 0.51, "at 2° from the normal to the ab plane": 0.55, "along b": 0.58}, "electron_density_of_states_mass_mₑ": 0.54, "effective_density_of_conduction_states_at_300_K_per_cm3": 9.9e+18, "conduction_bottom_at": "Γ", "distance_to_the_next_conduction_band_eV": 2.05, "hole_mass_mₑ": 1.4, "hole_masses_by_direction_mₑ": {"along b": 0.48, "at 4° from a": "over 50", "at 4° from the normal to the ab plane": "over 50"}, "hole_density_of_states_mass_mₑ": 9.1, "effective_density_of_valence_states_at_300_K_per_cm3": 6.9e+20, "valence_top_at": "Γ", "distance_to_the_next_valence_band_eV": 1.06}, "ground_state": {"method": "r²SCAN", "program": "dft", "energy_above_hull_meV_per_atom": 58, "magnetic_order": "none"}, "notes_on_the_results": {"notes": ["Holes, whose edge lies at Γ: 0.48 mₑ along b, 5900 at 4° from a and 22000 at 4° from the normal to the ab plane, with a harmonic mean of 1.43. Their density-of-states mass, with all bands and valleys, is 9.10 mₑ. At the edge's own wavevector, the next band lies 1.16 eV lower. Among the states within 0.1 eV of the edge, that vertical distance falls to about 1.06 eV."]}, "run_times": {"this_property": ["r²SCAN single point with band energies, 2 runs (10 atoms, 81 k-points): 11 s (bands at 1 k-point) and 20 s (bands at 111 k-points) on 4 vCPUs (Intel Xeon).", "r²SCAN single point with band energies, 4 runs (10 atoms, 81 k-points): from 7 s (bands at 252 k-points) to 10 s (bands at 268 k-points) on 16 vCPUs (Intel Xeon), summing to 34 s.", "BoltzTraP2, band interpolation and Boltzmann transport (10 atoms, 2 bands, 599 irreducible k-points): 6 s on 4 vCPUs (AMD EPYC).", "Together these used 12 vCPU-minutes."]}}